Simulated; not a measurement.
{"formula": "Y4AlN3", "space_group": "P6_3/mmc", "property": "relaxed structure and formation energy", "method": {"name": "r²SCAN", "program": "dft", "known_error": "On compounds other than oxides and halides in our tests, it missed measured formation enthalpies by 0.06 eV per atom and volumes by 1.6% on average. Its competing phases and elements may have used any of our builds. Put on one zero, their energies agreed within 0.13 meV per atom in nine of ten, but about one magnetic run in fifty ended in another state."}, "notes": ["A learned potential took the relaxation's first steps, and DFT finished it. No distortion of lower symmetry was looked for, except any that an order of spins or orbitals brings, so the crystal may be unstable against one.", "The hull is built from a list of measured and predicted phases of these elements, in the same method. Most of those were relaxed by a learned potential and then loosely by DFT, which in a few left the potential's cell as it was.", "In our tests the cohesive energies of 22 transition metals missed by 0.4 eV per atom on average, and a compound carries its elements' errors in proportion.", "The states at the Fermi level are averaged over about 0.1 eV.", "A label such as Y1 counts that element's sites, in the structure's order.", "The formation energy is relative to hcp Y (ferromagnetic in r²SCAN, unlike the real metal; the moments lower that metal by about 40 meV per Y atom), fcc Al and N₂ molecules.", "Our list of phases has no other structure of this formula, so none was compared."], "structure": {"cell": {"a": 3.478, "c": 26.678}, "sites": [["Y", "4e", 0, 0, 0.1555], ["Y", "4f", "1/3", "2/3", 0.0517], ["Al", "2c", "1/3", "2/3", 0.25], ["N", "2a", 0, 0, 0], ["N", "4f", "1/3", "2/3", 0.6078]], "relaxed_in": "r²SCAN", "before_relaxation": {"source": "a calculated one from the Open Quantum Materials Database", "space_group": "P6_3/mmc", "cell": {"a": 3.477, "c": 26.685}, "sites": [["Y", "4e", 0, 0, 0.1558], ["Y", "4f", "1/3", "2/3", 0.0518], ["Al", "2c", "1/3", "2/3", 0.25], ["N", "2a", 0, 0, 0], ["N", "4f", "1/3", "2/3", 0.6084]]}}, "values": {"formation_energy_eV_per_atom": -1.513, "energy_above_hull_meV_per_atom": 86, "cohesive_energy_eV_per_atom": 5.82, "band_gap_eV": 0.0, "states_at_fermi_level_per_eV_per_atom": 0.25, "unenhanced_sommerfeld_coefficient_mJ_per_K2_per_mol_of_atoms": 0.58, "density_g_per_cm3": 5.05, "volume_Å3_per_atom": 17.47, "magnetic_order": "none", "dimensions_of_bonding": 3, "is_polar": false, "nearest_neighbours_Å": {"Y–N": 2.38, "Y–Al": 3.22}, "neighbours": {"Y1": "3 N at 2.38 Å, 3 Al at 3.22 Å and 9 Y (3 at 3.42 and 6 at 3.48 Å)", "Y2": "6 N (3 at 2.44 and 3 at 2.50 Å) and 12 Y (3 at 3.41, 3 at 3.42 and 6 at 3.48 Å) [YN₆ octahedron]", "Al": "6 Y at 3.22 Å", "N1": "6 Y at 2.44 Å", "N2": "6 Y (3 at 2.38 and 3 at 2.50 Å)"}, "shortest_distances_of_other_pairs_Å": {"Al–Al": 3.48}, "lowest_mixture_of_other_formulas": [{"formula": "YN", "space_group": "Fm-3m", "share_of_atoms": 0.667, "formation_energy_eV_per_atom": -1.959, "structure_is_from": "the Materials Project"}, {"formula": "Y3AlN", "space_group": "Pm-3m", "share_of_atoms": 0.208, "formation_energy_eV_per_atom": -1.059, "structure_is_by_analogy": true}, {"formula": "YAl2", "space_group": "Fd-3m", "share_of_atoms": 0.125, "formation_energy_eV_per_atom": -0.581, "structure_is_from": "the Materials Project"}], "energy_above_that_mixture_meV_per_atom": 86}, "notes_on_the_results": {"notes": ["Through its 3 N, Y1 shares edges with 3 Y, and corners with 9 Y (Y–N–Y 94 to 176°). Through its 6 N, Y2 shares edges with 12 Y, and corners with 6 Y (Y–N–Y 176 to 180°). That count leaves out Al.", "No lower state came from starting with parallel spins."]}, "run_times": {"relaxation_and_ground_state": ["The learned potential PET-MAD, first guess at the structure, which DFT may not use (16 atoms): 12 s on 4 vCPUs (Intel Xeon).", "r²SCAN single point, 5 runs (16 atoms): from 8 s (49 k-points, spin-polarised) to 85 s (200 k-points, spin-polarised, light settings) on 4 vCPUs, summing to 2.4 min.", "r²SCAN relaxation (16 atoms, 242 k-points, 5 steps): 47 s on 4 vCPUs (Intel Xeon Platinum 8375C).", "r²SCAN single point with band energies (16 atoms, 242 k-points, bands at 104 k-points): 10 s on 16 vCPUs (AMD EPYC).", "Together these used 16 vCPU-minutes."]}}